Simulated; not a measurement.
{"formula": "Y11In6Ge4", "space_group": "I4/mmm", "property": "surface energy and work function", "of": {"face": "(1 0 1)", "termination": "2 In, with Y at 0.25 Å beneath it as cut"}, "method": {"name": "r²SCAN on a slab", "program": "dft", "known_error": "In our r²SCAN tests, work functions were 0.2 eV too low on average and up to 0.7 (37 faces of 16 crystals), and five elements' mean surface energies within 21% of measurement; compounds' are untested."}, "notes": ["The surface stress is rough: in our test on one face of a metal, it went from 0.8 to 1.9 N/m with the mesh and the thickness.", "The cut breaks 20.9 Y–In (3.08 to 3.44 Å), 7.0 Y–Y (3.30 to 3.66 Å), 5.2 Y–Ge (3.00 to 3.05 Å) and 3.5 In–In (2.95 to 2.96 Å) bonds per nm², for the two new faces together.", "The slab is bare and stoichiometric. A learned potential (PET-OMat) chose its cut and starting positions, from which r²SCAN relaxed it. A reconstruction may have been missed, and no other thickness was tried."], "structure": {"cell": {"a": 11.504, "c": 16.328}, "sites": [["Y", "4e", 0, 0, 0.3328], ["Y", "8h", 0.1689, 0.1689, 0], ["Y", "16n", 0, 0.2501, 0.1876], ["Y", "16n", 0, 0.3453, 0.3989], ["In", "8h", 0.3718, 0.3718, 0], ["In", "16m", 0.2063, 0.2063, 0.3294], ["Ge", "4d", 0, 0.5, 0.25], ["Ge", "4e", 0, 0, 0.1228], ["Ge", "8i", 0.3467, 0, 0]], "relaxed_in": "r²SCAN", "starting_structure": "a calculated one from the Materials Project", "slab": {"atoms": 84, "thickness_A": 18.8, "surface_cell": {"a": 11.5, "b": 11.52, "gamma": 119.9}}}, "values": {"surface_energy_J_per_m2": 1.27, "work_function_eV": 3.57, "tensile_surface_stress_averaged_over_directions_N_per_m": 1.2, "outer_atoms_move_out_from_slab_middle_A": {"In": -0.31}}, "ground_state": {"method": "r²SCAN", "program": "dft", "energy_above_hull_meV_per_atom": 0, "magnetic_order": "none"}, "notes_on_the_results": {"notes": ["Another cut of this face gives 1.17 J/m², as the mean of its two sides.", "Another cut of this face gives 1.27 J/m², as the mean of its two sides."]}, "run_times": {"this_property": ["The learned potential PET-OMat, first guess at the structure, which DFT may not use (42 atoms): 12 s on 4 vCPUs (AMD EPYC).", "The learned potential PET-OMat, screening and relaxations of candidate slabs, 4 runs: from 76 s (at most 112 atoms, 1 face) to 8.5 min (at most 164 atoms, 7 faces) on 16 vCPUs (AMD EPYC), summing to 14 min.", "r²SCAN relaxation in a fixed cell, 8 runs (84 atoms, 16 k-points, cell with vacuum): from 2.3 min (5 steps) to 4.9 min (6 steps) on 16 vCPUs (AMD EPYC), summing to 27 min.", "r²SCAN single point, 11 runs: from 75 s (42 atoms, 200 k-points) to 3.7 min (84 atoms, 25 k-points, cell with vacuum) on 16 vCPUs (AMD EPYC), summing to 24 min.", "Together these used 17 vCPU-hours.", "These runs were for 8 cuts of its faces together."]}}